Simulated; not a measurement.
{"formula": "CdSiN2", "space_group": "Pna2_1", "property": "Pockels effect", "method": {"name": "r²SCAN perturbation theory for χ⁽²⁾, the Raman tensors, the Born charges and the vibrations at Γ, in a clamped cell at 0 K and at low optical frequency", "program": "The DFT code, with our own scripts for combining those by Veithen, Gonze and Ghosez's formula", "known_error": "In our tests on ten bulk crystals with gaps over 1.5 eV in r²SCAN, a main entry was typically 16% from the measured one and 0.6 to 1.3 times it, but three or four times off against films of AlN and GaN, and other entries were rougher."}, "notes": ["r is in Voigt's notation, with x, y and z along a, b and c. Symmetry gives the entries that aren't listed, and all change sign in the inverted crystal.", "Each largest value is over all polarisations of the light and directions of the field. The field's sense, which isn't given, is the one that makes r positive, and its parts' signs follow that.", "A field E changes the refractive index n by −n³rE/2.", "The remaining notes are on the crystal's structure and ground state.", "The gap in r²SCAN is typically 20 to 30% too narrow, by our tests."], "caution": "The crystal's structure or ground state is in some doubt; see the notes after the results.", "structure": {"cell": {"a": 5.379, "b": 6.714, "c": 5.25}, "sites": [["Cd", "4a", 0.0756, 0.1241, 0], ["Si", "4a", 0.0628, 0.6248, 0.0036], ["N", "4a", 0.0375, 0.5801, 0.3303], ["N", "4a", 0.1244, 0.1696, 0.4274]], "relaxed_in": "r²SCAN", "starting_structure": "a calculated one from the Alexandria database"}, "values": {"largest_r_pm_per_V": 0.52, "largest_n3r_pm_per_V": 6.17, "largest_n3r_over_the_permittivity_along_the_field_pm_per_V": 0.59, "of_the_largest_r": {"light_polarised": "at θ = 55° from z and φ = 0° from x", "field": "at θ = 26° from z and φ = 0° from x", "electrons_part_pm_per_V": 0.3, "ions_part_pm_per_V": 0.22, "clamped_permittivity_along_the_field": 11.1, "vibrations_that_give_most": [{"frequency_cm-1": 214, "part_pm_per_V": 0.13, "kinetic_energy": "37% on Si, 33% on Cd and 30% on N"}, {"frequency_cm-1": 200, "part_pm_per_V": 0.06, "kinetic_energy": "38% on Si, 33% on Cd and 29% on N"}, {"frequency_cm-1": 512, "part_pm_per_V": -0.06, "kinetic_energy": "55% on Si and 45% on N"}]}, "of_the_largest_n3r": {"light_polarised": "at θ = 38° from z and φ = 90° from x", "field": "at θ = 68° from z and φ = −90° from x", "refractive_index": 2.315, "r_pm_per_V": 0.5, "electrons_part_pm_per_V": 0.66, "ions_part_pm_per_V": -0.17, "vibrations_that_give_most": [{"frequency_cm-1": 680, "part_pm_per_V": -0.09, "kinetic_energy": "52% on Si and 48% on N"}, {"frequency_cm-1": 475, "part_pm_per_V": -0.06, "kinetic_energy": "95% on N"}]}, "r_pm_per_V": {"r13": -0.5, "r42": 0.48, "r33": -0.42, "r51": -0.24, "r23": 0.19}, "electrons_parts_pm_per_V": {"r13": -0.06, "r42": 0.63, "r33": -0.81, "r51": -0.05, "r23": 0.62}, "ions_parts_pm_per_V": {"r13": -0.44, "r42": -0.15, "r33": 0.39, "r51": -0.19, "r23": -0.43}, "refractive_indices_for_light_polarised": {"along a": 2.242, "along b": 2.326, "along c": 2.308}}, "ground_state": {"method": "r²SCAN", "program": "dft", "energy_above_hull_meV_per_atom": 17, "magnetic_order": "none"}, "notes_on_the_results": {"notes": ["The electrons' response keeps r²SCAN's own gap, which is about 2.1 eV on its k-mesh, though a mesh can miss the band edges. The cell is clamped, as above its acoustic resonances, so the part that a piezoelectric strain adds is left out.", "The ratio of n³r to the clamped permittivity along the field is largest for about the same light and field as n³r. That permittivity is 10.4.", "The remaining notes are on the crystal's structure and ground state.", "Learned potentials relaxed some other structures of this formula and put them higher, and DFT didn't calculate them, so one may still be lower."]}, "run_times": {"this_property": ["r²SCAN DFPT Raman tensors and χ⁽²⁾ with their ground state (16 atoms, 100 k-points, further k-points of its own for the field's response): 2.5 min on 16 vCPUs (AMD EPYC).", "r²SCAN DFPT Γ-point phonons, permittivity and Born charges with their ground state (16 atoms, 72 k-points, further k-points of its own for the field's response): 54 s on 16 vCPUs (Intel Xeon).", "Together these used 55 vCPU-minutes."]}}